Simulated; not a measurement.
{"formula": "Fr3Cl2F", "space_group": "P-3m1", "property": "electric field gradients and quadrupole couplings", "method": {"name": "r²SCAN+rVV10", "program": "dft", "known_error": "In our tests on 74 crystals, 83 quadrupole couplings of various elements lay typically 10% from the measured ones, and within 25% four times in five, though small ones can be far off."}, "notes": ["The gradients are for atoms at rest. Vzz is the tensor's principal value of largest size. A coupling is the size of eQVzz/h, for the isotope's tabulated quadrupole moment Q (Stone, IAEA, INDC(NDS)-0833, 2021). A site's number counts its element's sites in the structure's order.", "We haven't compared a gradient at Fr1 and Fr2 with measurement, so the known error doesn't cover it.", "The values leave out spin–orbit coupling.", "The remaining notes are on the crystal's structure and ground state.", "Nearly all the compounds of Fr from which the hull is built are copies of like elements' compounds, so a missing competing phase is likelier than usual.", "The gap of a halide in r²SCAN+rVV10 is typically 25 to 35% too narrow, by our tests.", "With spin–orbit coupling a gap in r²SCAN+rVV10 is usually too narrow, so it needn't be nearer the real one than the gap without."], "values": {"sites": {"Fr1": {"Vzz_1e21_V_per_m2": -16.2, "asymmetry": 0.0}, "Fr2": {"Vzz_1e21_V_per_m2": 1.86, "asymmetry": 0.0}, "Cl": {"Vzz_1e21_V_per_m2": 0.59, "asymmetry": 0.0, "Vzz_axis": "along c", "isotope": "35Cl", "quadrupole_coupling_size_MHz": 1.16, "highest_NQR_line_MHz": 0.582}, "F": {"Vzz_1e21_V_per_m2": -0.098, "asymmetry": 0.0}}}, "structure": {"cell": {"a": 4.669, "c": 12.036}, "sites": [["Fr", "1a", 0, 0, 0], ["Fr", "2d", "1/3", "2/3", 0.3687], ["Cl", "2d", "1/3", "2/3", 0.8154], ["F", "1b", 0, 0, 0.5]], "relaxed_in": "r²SCAN+rVV10", "starting_structure": "a guess, made by putting other elements into another crystal's structure, with its cell estimated from like compounds, by learned potentials and a fit to DFT's volumes"}, "ground_state": {"method": "r²SCAN+rVV10", "program": "dft", "energy_above_hull_meV_per_atom": 52, "magnetic_order": "none"}, "notes_on_the_results": {"notes": ["By Löwdin's projections, Cl's p orbital along the axis of Vzz holds 1.93 electrons, and the two across it 1.94 each on average. These counts move charge from anions to cations, so they compare only between sites with like neighbours, and to about 0.03 electron. In our tests an imbalance of under 0.2 electron followed the gradient poorly."]}, "run_times": {"this_property": ["r²SCAN+rVV10 single point with electric field gradients (6 atoms, 192 k-points): 32 s on 4 vCPUs (Intel Xeon).", "r²SCAN+rVV10 single point (6 atoms, 192 k-points): 34 s on 4 vCPUs (Intel Xeon).", "Together these used 4.4 vCPU-minutes."]}}